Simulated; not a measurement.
{"formula": "TiFeH", "space_group": "Pmma", "property": "surface energy and work function", "of": {"face": "(1 0 1)", "termination": "half a plane of Ti2H, with Fe at 1.43 Å beneath it as cut"}, "method": {"name": "r²SCAN on a slab", "program": "dft", "known_error": "In our r²SCAN tests on four faces of Fe and Ni, work functions were 0.25 to 1.0 eV too low, and Fe's mean surface energy matched measurement; other magnets' are untested."}, "notes": ["The slab was started in the crystal's magnetic order, and no other was tried at the face.", "The surface stress is rough: in our test on one face of a metal, it went from 0.8 to 1.9 N/m with the mesh and the thickness.", "The moments are sizes, for each element's outermost atoms, however deep those lie. Each is within a sphere whose radius is about 0.4 of its atom's shortest bond, so a change in that bond at the face changes the value by that alone.", "The cut leaves half of one plane on each side, and a face that ends in a whole plane can have very different values.", "The cut breaks 42.7 Ti–Fe (2.66 to 2.85 Å), 32.0 Ti–H (2.17 Å), 21.3 Ti–Ti (3.10 to 3.15 Å), 5.3 Fe–Fe (2.87 Å) and 5.3 Fe–H (1.70 Å) bonds per nm², for the two new faces together.", "The slab is bare and stoichiometric. A learned potential (PET-OMat) chose its cut and starting positions, from which r²SCAN relaxed it. A reconstruction may have been missed, and no other thickness was tried.", "The remaining notes are on the crystal's structure and ground state.", "r²SCAN can give a metal moments that are too large, or that the real one lacks, and can choose the wrong order."], "structure": {"cell": {"a": 4.392, "b": 2.996, "c": 4.451}, "sites": [["Ti", "2e", 0.25, 0, 0.2534], ["Fe", "2f", 0.25, 0.5, 0.7084], ["H", "2b", 0, 0.5, 0]], "relaxed_in": "r²SCAN", "starting_structure": "a calculated one from the Materials Project", "slab": {"atoms": 48, "thickness_A": 12.5, "surface_cell": {"a": 3.0, "b": 12.51, "gamma": 90.0}}}, "values": {"surface_energy_J_per_m2": 2.49, "work_function_eV": 3.1, "tensile_surface_stress_averaged_over_directions_N_per_m": 0.6, "outer_atoms_move_out_from_slab_middle_A": {"Ti": -0.24, "H": 0.08}, "moment_within_spheres_of_topmost_atoms_μB": {"Ti": {"least": 0.74, "greatest": 1.08}, "Fe": 1.9}, "their_moment_within_spheres_in_the_crystal_μB": {"Ti": 0.5, "Fe": 1.61}}, "ground_state": {"method": "r²SCAN", "program": "dft", "energy_above_hull_meV_per_atom": 124, "magnetic_order": "ferromagnetic"}, "notes_on_the_results": {"notes": ["Another cut of this face gives 2.22 J/m², as the mean of its two sides.", "Another cut of this face gives 2.22 J/m²."]}, "run_times": {"this_property": ["The learned potential PET-OMat, first guess at the structure, which DFT may not use (6 atoms): 12 s on 4 vCPUs (AMD EPYC).", "The learned potential PET-OMat, screening and relaxations of candidate slabs, 3 runs (at most 96 atoms): from 32 s (1 face) to 5.2 min (12 faces) on 16 vCPUs, summing to 6.5 min.", "r²SCAN relaxation in a fixed cell, 7 runs (spin-polarised, cell with vacuum): from 37 s (18 atoms, 117 k-points, 6 steps) to 1.8 min (48 atoms, 39 k-points, 6 steps) on 16 vCPUs (AMD EPYC), summing to 9.3 min.", "r²SCAN single point, 12 runs (spin-polarised): from 16 s (6 atoms, 3,705 k-points) to 2.3 min (48 atoms, 95 k-points, cell with vacuum) on 16 vCPUs (AMD EPYC), summing to 12 min.", "Together these used 7.4 vCPU-hours.", "These runs were for 7 cuts of its faces together."]}}